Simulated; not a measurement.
{"formula": "MgSiP2", "space_group": "Pna2_1", "property": "Raman spectrum", "method": {"name": "harmonic modes at Γ, from force constants, Born charges and Raman tensors by perturbation theory in r²SCAN, with Placzek's formula for a powder's areas at 532 nm and 300 K, off resonance", "program": "The DFT code, with our own scripts for the modes, their symmetries and their areas", "known_error": "In our tests on 40 insulators, half of 110 measured Raman lines were met within 1.4%, and nine in ten within 7%; the line of largest area was the one that is measured strongest in 8 of 10 crystals (whose spectra we took from memory), and no efficiency was set against a measured one."}, "notes": ["Strongest means of largest area. Widths aren't calculated, and a narrow line may stand taller.", "Only a few kinds of bond are examined in naming a mode's motion, so it may also stretch others.", "Stability away from Γ wasn't calculated.", "The remaining notes are on the crystal's structure and ground state.", "The gap in r²SCAN is typically 20 to 30% too narrow, by our tests."], "caution": "Some of these results are doubtful; see the notes after them.", "structure": {"cell": {"a": 6.574, "b": 8.04, "c": 6.349}, "sites": [["Mg", "4a", 0.0881, 0.1205, 0], ["Si", "4a", 0.0694, 0.626, 0.0038], ["P", "4a", 0.0524, 0.6072, 0.3593], ["P", "4a", 0.1029, 0.1458, 0.3997]], "relaxed_in": "r²SCAN", "starting_structure": "a calculated one from the Alexandria database"}, "values": {"lines_allowed_by_symmetry": 45, "strongest_line_cm-1": 201, "strongest_line_percent_of_area": 16, "strongest_line_efficiency_1e-9_per_cm_per_sr": 160, "total_efficiency_1e-9_per_cm_per_sr": 960, "lines": [{"frequency_cm-1": 99, "symmetry": "A1", "area_percent_of_strongest": 7, "kinetic_energy_and_motion": "P 53%, Mg 38%"}, {"frequency_cm-1": 100, "symmetry": "A2", "area_percent_of_strongest": 5, "kinetic_energy_and_motion": "P 54%, Mg 29%, Si 16%"}, {"frequency_cm-1": 100, "symmetry": "B1", "area_percent_of_strongest": 16, "kinetic_energy_and_motion": "P 54%, Mg 31%"}, {"frequency_cm-1": 128, "symmetry": "A1", "area_percent_of_strongest": 28, "kinetic_energy_and_motion": "P 54%, Mg 36%"}, {"frequency_cm-1": 144, "symmetry": "A2", "area_percent_of_strongest": "<1", "kinetic_energy_and_motion": "Mg 51%, P 44%"}, {"frequency_cm-1": 145, "symmetry": "B2", "area_percent_of_strongest": 1, "kinetic_energy_and_motion": "P 52%, Mg 42%"}, {"frequency_cm-1": 152, "symmetry": "B1", "area_percent_of_strongest": 8, "kinetic_energy_and_motion": "P 45%, Mg 40%, Si 15%"}, {"frequency_cm-1": 153, "symmetry": "A2", "area_percent_of_strongest": 46, "kinetic_energy_and_motion": "P 52%, Mg 28%, Si 20%"}, {"frequency_cm-1": 168, "symmetry": "A1", "area_percent_of_strongest": 31, "kinetic_energy_and_motion": "P 45%, Si 39%, Mg 16%"}, {"frequency_cm-1": 173, "symmetry": "B2", "area_percent_of_strongest": 1, "kinetic_energy_and_motion": "Mg 54%, P 34%"}, {"frequency_cm-1": 177, "symmetry": "A2", "area_percent_of_strongest": 36, "kinetic_energy_and_motion": "P 49%, Si 32%, Mg 19%"}, {"frequency_cm-1": 179, "symmetry": "B1", "area_percent_of_strongest": 8, "kinetic_energy_and_motion": "P 42%, Si 33%, Mg 25%"}, {"frequency_cm-1": 201, "symmetry": "A1", "area_percent_of_strongest": 100, "kinetic_energy_and_motion": "P 36%, Si 33%, Mg 31%"}, {"frequency_cm-1": 213, "symmetry": "B2", "area_percent_of_strongest": 78, "kinetic_energy_and_motion": "P 38%, Si 37%, Mg 25%"}, {"frequency_cm-1": 242, "symmetry": "B1", "area_percent_of_strongest": "<1", "kinetic_energy_and_motion": "P 59%, Mg 24%, Si 17%"}, {"frequency_cm-1": 248, "symmetry": "A2", "area_percent_of_strongest": 11, "kinetic_energy_and_motion": "P 53%, Mg 31%, Si 17%"}, {"frequency_cm-1": 261, "symmetry": "B2", "area_percent_of_strongest": "<1", "kinetic_energy_and_motion": "P 92%"}, {"frequency_cm-1": 282, "symmetry": "A2", "area_percent_of_strongest": 59, "kinetic_energy_and_motion": "P 53%, Si 24%, Mg 23%"}, {"frequency_cm-1": 309, "symmetry": "B1", "area_percent_of_strongest": 5, "kinetic_energy_and_motion": "P 54%, Mg 37%"}, {"frequency_cm-1": 311, "symmetry": "A1", "area_percent_of_strongest": 10, "kinetic_energy_and_motion": "P 56%, Mg 30%"}, {"frequency_cm-1": 311, "symmetry": "B2", "area_percent_of_strongest": 10, "kinetic_energy_and_motion": "Mg 55%, Si 26%, P 20%"}, {"frequency_cm-1": 318, "symmetry": "A1", "area_percent_of_strongest": 20, "kinetic_energy_and_motion": "P 52%, Mg 41%"}, {"frequency_cm-1": 331, "symmetry": "B1", "area_percent_of_strongest": 3, "kinetic_energy_and_motion": "Mg 58%, P 28%"}, {"frequency_cm-1": 331, "symmetry": "A2", "area_percent_of_strongest": "<1", "kinetic_energy_and_motion": "P 54%, Mg 45%"}, {"frequency_cm-1": 333, "symmetry": "A1", "area_percent_of_strongest": 9, "kinetic_energy_and_motion": "P 53%, Mg 45%"}, {"frequency_cm-1": 336, "symmetry": "B1", "area_percent_of_strongest": 3, "kinetic_energy_and_motion": "P 50%, Mg 48%"}, {"frequency_cm-1": 338, "symmetry": "B2", "area_percent_of_strongest": 7, "kinetic_energy_and_motion": "Mg 41%, Si 31%, P 28%"}, {"frequency_cm-1": 342, "symmetry": "A1", "area_percent_of_strongest": 22, "kinetic_energy_and_motion": "P 59%, Mg 40%"}, {"frequency_cm-1": 343, "symmetry": "B2", "area_percent_of_strongest": 7, "kinetic_energy_and_motion": "Mg 51%, P 49%"}, {"frequency_cm-1": 346, "symmetry": "A2", "area_percent_of_strongest": 18, "kinetic_energy_and_motion": "P 47%, Mg 44%"}, {"frequency_cm-1": 371, "symmetry": "A2", "area_percent_of_strongest": 4, "kinetic_energy_and_motion": "P 66%, Mg 30%"}, {"frequency_cm-1": 375, "symmetry": "B1", "area_percent_of_strongest": "<1", "kinetic_energy_and_motion": "P 83%"}, {"frequency_cm-1": 382, "symmetry": "B2", "area_percent_of_strongest": "<1", "kinetic_energy_and_motion": "P 98%; stretches Si–P"}, {"frequency_cm-1": 439, "symmetry": "B2", "area_percent_of_strongest": 16, "kinetic_energy_and_motion": "Si 53%, P 45%; stretches Si–P"}, {"frequency_cm-1": 449, "symmetry": "B2", "area_percent_of_strongest": "<1", "kinetic_energy_and_motion": "Si 51%, P 48%; stretches Si–P"}, {"frequency_cm-1": 451, "symmetry": "A1", "area_percent_of_strongest": 7, "kinetic_energy_and_motion": "Si 62%, P 37%; stretches Si–P"}, {"frequency_cm-1": 453, "symmetry": "B1", "area_percent_of_strongest": 2, "kinetic_energy_and_motion": "Si 61%, P 39%; stretches Si–P"}, {"frequency_cm-1": 454, "symmetry": "A2", "area_percent_of_strongest": 4, "kinetic_energy_and_motion": "Si 63%, P 37%; stretches Si–P"}, {"frequency_cm-1": 472, "symmetry": "A1", "area_percent_of_strongest": 5, "kinetic_energy_and_motion": "Si 50%, P 49%; stretches Si–P"}, {"frequency_cm-1": 473, "symmetry": "B1", "area_percent_of_strongest": 3, "kinetic_energy_and_motion": "Si 51%, P 49%; stretches Si–P"}, {"frequency_cm-1": 478, "symmetry": "A2", "area_percent_of_strongest": "<1", "kinetic_energy_and_motion": "Si 58%, P 42%; stretches Si–P"}, {"frequency_cm-1": 486, "symmetry": "A2", "area_percent_of_strongest": 4, "kinetic_energy_and_motion": "P 50%, Si 49%; stretches Si–P"}, {"frequency_cm-1": 486, "symmetry": "A1", "area_percent_of_strongest": 11, "kinetic_energy_and_motion": "P 52%, Si 48%; stretches Si–P"}, {"frequency_cm-1": 493, "symmetry": "B2", "area_percent_of_strongest": 4, "kinetic_energy_and_motion": "Si 57%, P 43%; stretches Si–P"}, {"frequency_cm-1": 499, "symmetry": "B1", "area_percent_of_strongest": 4, "kinetic_energy_and_motion": "Si 56%, P 44%; stretches Si–P"}], "optical_modes_by_where_symmetry_allows_them": {"Raman": "12A2", "Raman and infrared": "11A1 + 11B1 + 11B2"}, "mean_electronic_permittivity": 7.68}, "measured": ["Measured on MgSiP2 (I-42d): electronic permittivity 7.622 (single crystal, along c, ellipsometry).", "Measured on MgSiP2 (I-42d): electronic permittivity 7.423 (single crystal, in the basal plane, ellipsometry)."], "ground_state": {"method": "r²SCAN", "program": "dft", "energy_above_hull_meV_per_atom": 0, "magnetic_order": "none"}, "notes_on_the_results": {"notes": ["The line at 213 cm⁻¹ is 78% as strong as the strongest, so the calculation's error could make them change places.", "In the vibration at 201 cm⁻¹, with the largest move of an atom taken as 0.1 Å, the first-order changes of length include −0.04 to +0.06 Å for Mg–P (2.53 to 2.56 Å long, and changing most at 2.55).", "For the three strongest lines, the sites with at least 15% of the kinetic energy are: Si (33%), Mg (31%) and P1 (27%) in the A1 line at 201 cm⁻¹; Si (37%), Mg (25%) and P1 (24%) in the B2 line at 213 cm⁻¹; P2 (40%), Si (24%) and Mg (23%) in the A2 line at 282 cm⁻¹. An element's sites are numbered in the structure's order.", "With a least direct gap of only 2.28 eV in r²SCAN, the Raman strengths are rough, and in our test a gap of 1.2 eV gave ZnO the wrong strongest line. They grow fast as a gap narrows, so any error in the gap shows in them, and a laser of 2.33 eV that is near the real gap, or above it, gives other strengths, by resonance.", "Polar modes are given at their transverse frequencies, with only the Raman area that is scattered within about 15 cm⁻¹ of those. Their longitudinal and oblique waves scatter at other frequencies, up to 532 cm⁻¹, and are left out of the lines, the total and the shares."]}, "run_times": {"this_property": ["r²SCAN DFPT Γ-point phonons, permittivity and Born charges with their ground state (16 atoms, 48 k-points, 180-point k-mesh for the density and further k-points of its own for the field's response): 90 s on 16 vCPUs (AMD EPYC).", "r²SCAN DFPT Raman tensors and χ⁽²⁾ with their ground state (16 atoms, 48 k-points, 180-point k-mesh for the density and further k-points of its own for the field's response): 2.0 min on 16 vCPUs (AMD EPYC).", "Together these used 57 vCPU-minutes."]}}